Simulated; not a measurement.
{"formula": "LaNiGe", "space_group": "I4_1md", "property": "electric field gradients and quadrupole couplings", "method": {"name": "r²SCAN", "program": "our DFT code", "known_error": "In our tests on 74 crystals, 83 quadrupole couplings of various elements lay typically 10% from the measured ones, and within 25% four times in five, though small ones can be far off."}, "notes": ["The gradients are for atoms at rest. Vzz is the tensor's principal value of largest size. A coupling is the size of eQVzz/h, for the isotope's tabulated quadrupole moment Q (Stone, IAEA, INDC(NDS)-0833, 2021).", "The gradient at Ni is less sure than the known error says. In our repeats of gradients over 0.3 × 10²¹ V/m² that passed our other checks, our DFT code's and VASP's sizes differed by over a quarter at 17 of 48 sites of Ni and 12 of 44 of Ir, against 4% of all others."], "caution": "Some of these results are doubtful; see the notes after them.", "structure": {"cell": {"a": 4.215, "c": 14.263}, "sites": [["La", "4a", 0, 0, 0], ["Ni", "4a", 0, 0, 0.4113], ["Ge", "4a", 0, 0, 0.5801]], "relaxed_in": "r²SCAN", "starting_structure": "a calculated one, made by putting other elements into a structure from the Materials Project or the Crystallography Open Database and relaxing it with the learned potential PET-OMat"}, "values": {"sites": {"La": {"Vzz_1e21_V_per_m2": -5.12, "asymmetry": 0.62, "Vzz_axis": "at right angles to c", "isotope": "139La", "quadrupole_coupling_size_MHz": 25.5, "highest_NQR_line_MHz": 5.24}, "Ni": {"Vzz_1e21_V_per_m2": 5.93, "asymmetry": 0.22, "isotope": "61Ni", "quadrupole_coupling_size_MHz": 23.2, "highest_NQR_line_MHz": 11.7}, "Ge": {"Vzz_1e21_V_per_m2": 3.74, "asymmetry": 0.26, "isotope": "73Ge", "quadrupole_coupling_size_MHz": 17.7, "highest_NQR_line_MHz": 2.94}}}, "ground_state": {"method": "r²SCAN", "program": "our DFT code", "energy_above_hull_meV_per_atom": 0, "magnetic_order": "none"}, "notes_on_the_results": {"notes": ["At Ni and Ge, a coarser mesh of k-points may change the gradient by up to a quarter, or by 0.04 × 10²¹ V/m² where it is small."]}, "run_times": {"this_property": ["Our DFT code, r²SCAN single point with electric field gradients (6 atoms, 3,087 k-points): 18 s on 16 vCPUs (AMD EPYC).", "Our DFT code, r²SCAN single point with electric field gradients (6 atoms, 1,728 k-points): 43 s on 4 vCPUs (AMD EPYC).", "Together these used 7.7 vCPU-minutes."]}}